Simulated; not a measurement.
{"formula": "LaCuOSe", "space_group": "P4/nmm", "property": "relaxed structure and ground state", "method": {"name": "MS2", "program": "VASP 6.6.1", "in_general": "The crystal is relaxed with density functional theory in VASP, a plane-wave PAW code, using MS2, a meta-GGA functional, with spin. DFT starts from a learned potential's guess (PET-MAD or PET-OMat) where that lies near the starting structure, and from the starting structure too where the guess goes far. A few collinear magnetic orders are tried wherever a moment survives, and the relaxation keeps the starting symmetry unless such an order lowers it. All this is at 0 K, for perfectly ordered crystals, without zero-point energy, spin–orbit coupling, a Hubbard U or long-range dispersion forces. VASP gives the energies, forces and stresses, and our own optimiser moves the atoms and the cell, with the stress corrected for the finite cutoff. In our tests, runs on one structure settled in states up to 0.17 eV per atom apart, and volumes were up to 8% too small."}, "values": {"volume_Å3_per_atom": 17.68, "density_g_per_cm3": 6.98, "formation_energy_eV_per_atom": -2.066, "band_gap_eV": 1.65, "least_direct_gap_eV": 1.65, "magnetic_order": "none"}, "structure": {"origin_choice": 2, "cell": {"a": 4.029, "c": 8.715}, "sites": [["La", "2c", 0.25, 0.25, 0.3586], ["Cu", "2a", 0.75, 0.25, 0], ["O", "2b", 0.75, 0.25, 0.5], ["Se", "2c", 0.25, 0.25, 0.8325]], "relaxed_in": "MS2", "starting_structure": "a measured one from the Crystallography Open Database", "before_relaxation": {"space_group": "P4/nmm", "origin_choice": 2, "cell": {"a": 4.067, "c": 8.798}, "sites": [["La", "2c", 0.25, 0.25, 0.3602], ["Cu", "2a", 0.75, 0.25, 0], ["O", "2b", 0.75, 0.25, 0.5], ["Se", "2c", 0.25, 0.25, 0.8302]]}}, "measured": ["Measured at an unlisted temperature: a = 4.067 Å and c = 8.798 Å (Ueda and Hosono, Thin Solid Films 411, 115, 2002; COD 1532344). The relaxed volume is 2.8% smaller. In the measured cell, the relaxed fractional coordinates put every atom within 0.02 Å of its measured place."], "notes_on_the_results": {"notes": ["Relaxed LaCuOSe: space group P4/nmm, 8 atoms in the primitive cell, 17.68 Å³ per atom, 6.98 g/cm³", "Neighbours: La has 4 O at 2.36 Å and 4 Se at 3.30 Å [1 more Se at 4.13 Å]. Cu has 4 Se at 2.49 Å and 4 Cu at 2.85 Å [CuSe₄ tetrahedron]. O has 4 La at 2.36 Å. Se has 4 Cu at 2.49 Å and 4 La at 3.30 Å. The shortest La–Cu distance is 3.72 Å and La–La 3.77 Å.", "Formation energy: −2.066 eV per atom, from double hcp La (space group P6_3/mmc), fcc Cu (space group Fm-3m), O₂ molecules and trigonal Se (space group P3_121).", "Magnetism: no moments survive from a start with parallel spins.", "Band gap (MS2): 1.65 eV, direct, at Γ."]}, "run_times": {"this_calculation": ["VASP, MS2 single point, 2 runs (8 atoms): 4.7 min (32 k-points, spin-polarised, light settings) and 5.7 min (144 k-points) on 4 vCPUs (AMD EPYC).", "The learned potential PET-OMat, finite-difference Hessian to precondition DFT's relaxation (8 atoms): 22 s on 4 vCPUs (AMD EPYC).", "VASP, MS2 relaxation (8 atoms, 32 k-points, 3 steps): 2.9 min on 16 vCPUs (Intel Xeon).", "VASP, MS2 single point with band energies (8 atoms, 64 k-points, bands at 66 k-points): 9.7 min on 4 vCPUs (AMD EPYC).", "Together these used 2.1 vCPU-hours."]}}